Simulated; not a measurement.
{"formula": "La2YSn7", "space_group": "Cmmm", "property": "Bader charges", "method": {"name": "r²SCAN, with Bader's analysis of the density", "program": "our DFT code", "known_error": "In our tests on over 100 crystals, our DFT code's and VASP's mean charges of an element differed by 0.01 e in the median, and by about 0.3 e at most, in perchlorates, where our DFT code's match a calculation with all the electrons."}, "notes": ["Sites are numbered by element in the order of the structure's list, and are given only where an element's atoms differ by 0.05 e or more.", "A Bader charge is not an oxidation state: in a salt it's usually smaller, and in an alloy it also counts how the atoms share the space.", "Our own script averages the atoms' charges, and gives any maximum of the density on a bond between two like atoms of a non-metal or metalloid to those atoms.", "Electrons between the atoms, as in an electride, count as an atom's unless the density has a maximum there.", "The values leave out spin–orbit coupling."], "structure": {"cell": {"a": 4.443, "b": 28.253, "c": 4.503}, "sites": [["La", "4i", 0, 0.1824, 0], ["Y", "2c", 0.5, 0, 0.5], ["Sn", "2a", 0, 0, 0], ["Sn", "4i", 0, 0.4105, 0], ["Sn", "4j", 0, 0.0905, 0.5], ["Sn", "4j", 0, 0.2831, 0.5]], "relaxed_in": "r²SCAN", "starting_structure": "a calculated one from the Open Quantum Materials Database"}, "values": {"mean_charges_e": {"La": 1.39, "Y": 1.49, "Sn": -0.61}, "charges_of_unlike_sites_e": {"Sn1": -0.52, "Sn2": -0.5, "Sn3": -0.49, "Sn4": -0.88}, "mean_basin_volumes_Å3": {"La": 24.4, "Y": 17.0, "Sn": 31.0}}, "ground_state": {"method": "r²SCAN", "program": "our DFT code", "energy_above_hull_meV_per_atom": 12, "magnetic_order": "none"}, "run_times": {"this_property": ["Our DFT code, r²SCAN single point with Bader charges (10 atoms, 432 k-points): 16 s on 16 vCPUs (AMD EPYC)."]}}